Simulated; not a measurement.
{"formula": "ZnAl2Se2S2", "space_group": "C2", "property": "infrared spectrum", "method": {"name": "r²SCAN, from the harmonic vibrations at Γ and the Born charges", "program": "dft", "known_error": "In our tests of r²SCAN on 200 measured infrared and Raman lines of 41 crystals, half of the frequencies were within 1.6% and nine in ten within 7%, soft ones worst, but no intensity was compared with a measurement."}, "notes": ["By symmetry, the optical modes are 8A + 10B, seen in both Raman and infrared spectra.", "Only a few kinds of bond are examined in naming a mode's motion, so it may also stretch others.", "The lines are at their harmonic, transverse frequencies. Stability away from Γ wasn't calculated. Intensities are areas, averaged over directions and for a mole of the formula as it's written. A relative one has the largest as 100. Brackets give the direction of the field that is absorbed. Only the main shares of the kinetic energy are given.", "The remaining notes are on the crystal's structure and ground state.", "The gap in r²SCAN is typically 20 to 30% too narrow, by our tests."], "caution": "The crystal's structure or ground state is in some doubt; see the notes after the results.", "values": {"infrared_active_lines": 18, "strongest_line_cm-1": 417, "its_intensity_km_per_mol": 610, "total_intensity_km_per_mol": 2562, "highest_polar_longitudinal_frequency_cm-1": 470, "lines": [{"frequency_cm-1": 91, "symmetry": "B (⊥ b)", "relative_intensity": 2, "raman_active": true, "kinetic_energy": "Se 49%, Zn 36%"}, {"frequency_cm-1": 110, "symmetry": "B (⊥ b)", "relative_intensity": 3, "raman_active": true, "kinetic_energy": "Zn 37%, S 28%, Se 26%"}, {"frequency_cm-1": 113, "symmetry": "A (∥ b)", "relative_intensity": 0, "raman_active": true, "kinetic_energy": "Zn 48%, Se 31%, Al 15%"}, {"frequency_cm-1": 144, "symmetry": "B (⊥ b)", "relative_intensity": 3, "raman_active": true, "kinetic_energy": "Se 44%, S 28%, Al 21%"}, {"frequency_cm-1": 146, "symmetry": "A (∥ b)", "relative_intensity": 3, "raman_active": true, "kinetic_energy": "Se 89%"}, {"frequency_cm-1": 171, "symmetry": "B (⊥ b)", "relative_intensity": 1, "raman_active": true, "kinetic_energy": "S 40%, Al 32%, Zn 20%"}, {"frequency_cm-1": 203, "symmetry": "A (∥ b)", "relative_intensity": 0, "raman_active": true, "kinetic_energy": "Se 54%, S 30%"}, {"frequency_cm-1": 205, "symmetry": "B (⊥ b)", "relative_intensity": 16, "raman_active": true, "kinetic_energy": "Se 43%, Zn 40%"}, {"frequency_cm-1": 216, "symmetry": "A (∥ b)", "relative_intensity": 13, "raman_active": true, "kinetic_energy": "S 58%, Se 27%"}, {"frequency_cm-1": 261, "symmetry": "B (⊥ b)", "relative_intensity": 18, "raman_active": true, "kinetic_energy": "S 68%, Zn 23%", "motion": "stretches Zn–S"}, {"frequency_cm-1": 273, "symmetry": "A (∥ b)", "relative_intensity": 13, "raman_active": true, "kinetic_energy": "Se 48%, S 29%, Al 23%"}, {"frequency_cm-1": 303, "symmetry": "A (∥ b)", "relative_intensity": 10, "raman_active": true, "kinetic_energy": "S 81%", "motion": "stretches Zn–S"}, {"frequency_cm-1": 346, "symmetry": "B (⊥ b)", "relative_intensity": 55, "raman_active": true, "kinetic_energy": "Al 80%, Se 19%"}, {"frequency_cm-1": 379, "symmetry": "B (⊥ b)", "relative_intensity": 18, "raman_active": true, "kinetic_energy": "Al 84%"}, {"frequency_cm-1": 390, "symmetry": "A (∥ b)", "relative_intensity": 72, "raman_active": true, "kinetic_energy": "Al 56%, S 41%", "motion": "stretches Al–S"}, {"frequency_cm-1": 416, "symmetry": "A (∥ b)", "relative_intensity": 36, "raman_active": true, "kinetic_energy": "Al 63%, S 34%", "motion": "stretches Al–S"}, {"frequency_cm-1": 417, "symmetry": "B (⊥ b)", "relative_intensity": 100, "raman_active": true, "kinetic_energy": "Al 61%, S 39%", "motion": "stretches Al–S"}, {"frequency_cm-1": 433, "symmetry": "B (⊥ b)", "relative_intensity": 57, "raman_active": true, "kinetic_energy": "Al 62%, S 38%", "motion": "stretches Al–S"}]}, "structure": {"cell": {"a": 7.628, "b": 10.602, "c": 5.439, "beta": 134.18}, "sites": [["Zn", "2a", 0, 0, 0], ["Al", "2a", 0, 0.4998, 0], ["Al", "2b", 0, 0.7402, 0.5], ["Se", "4c", 0.2345, 0.3641, 0.4903], ["S", "4c", 0.2372, 0.624, 0.9884]], "relaxed_in": "r²SCAN", "starting_structure": "a calculated one from the Materials Project"}, "ground_state": {"method": "r²SCAN", "program": "dft", "energy_above_hull_meV_per_atom": 9, "magnetic_order": "none"}, "notes_on_the_results": {"notes": ["The Born charges, as means over directions and each element's atoms, are 2.03 for Zn, 2.54 for Al, −1.64 for Se and −1.91 for S. A line's dipole needn't follow from the mean Born charges, since their principal values run from −2.14 to −0.86 for Se and from −2.46 to −1.14 for S.", "The remaining notes are on the crystal's structure and ground state.", "Learned potentials relaxed some other structures of this formula and put them higher, and DFT didn't calculate them, so one may still be lower."]}, "run_times": {"this_property": ["r²SCAN DFPT Γ-point phonons, permittivity and Born charges with their ground state (7 atoms, 75 k-points, further k-points of its own for the field's response): 1.7 min on 4 vCPUs (Intel Xeon 6975P-C)."]}}